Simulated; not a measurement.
{"formula": "W10O29", "space_group": "P2/m", "property": "magnetic ground state among collinear orders", "method": {"name": "r²SCAN+U (U = 3 eV on W)", "program": "dft", "known_error": "On oxides and halides with a U in our tests, it told rightly whether a magnet has a net moment or is an antiferromagnet in 158 of 184, missed measured ordered moments by 0.3 μB on average, and gave an order to 10 of 11 that really have none. Its competing phases and elements may have used any of our builds. Put on one zero, their energies agreed within 0.13 meV per atom in nine of ten, but about one magnetic run in fifty ended in another state."}, "notes": ["The moments are spins alone, and a site's is that within a sphere whose radius is about 0.4 of its atom's shortest bond.", "A label such as W10 counts that element's sites, in the structure's order.", "The values with spin–orbit coupling rest on a further run, with no atom moved and the spins started along c. All the others leave it out.", "The polarisation is averaged over about 0.1 eV."], "caution": "Some of these results are doubtful; see the notes after them.", "values": {"magnetic_order": "ferromagnetic", "kind_of_order_is_decided_in_this_method": false, "net_moment_μB_per_formula_unit": 0.24, "magnetisation_T": 0.005, "site_moments_μB": {"W10": 0.08, "O30": -0.03}, "spin_polarisation_at_fermi_level_percent": 7, "with_spin_orbit": {"net_spin_moment_μB_per_formula_unit": 0.19}, "without_it_on_the_same_k_points": {"net_spin_moment_μB_per_formula_unit": 0.25}, "list_of_orders": [{"order": "parallel spins", "energy_meV_per_magnetic_atom": -0.1}, {"order": "weak moments", "energy_meV_per_magnetic_atom": 3.7}, {"order": "parallel spins (0.2 μB on W)", "energy_meV_per_magnetic_atom": 13.9}]}, "structure": {"cell": {"a": 12.139, "b": 3.775, "c": 23.65, "beta": 94.77}, "sites": [["W", "2m", 0.0115, 0, 0.8232], ["W", "2m", 0.1155, 0, 0.3299], ["W", "2m", 0.1424, 0, 0.9731], ["W", "2m", 0.176, 0, 0.619], ["W", "2m", 0.2358, 0, 0.4861], ["W", "2m", 0.276, 0, 0.1225], ["W", "2m", 0.3037, 0, 0.7732], ["W", "2m", 0.4028, 0, 0.2755], ["W", "2m", 0.4325, 0, 0.9255], ["W", "2m", 0.4747, 0, 0.5682], ["O", "1a", 0, 0, 0], ["O", "1d", 0.5, 0, 0], ["O", "2m", 0.0371, 0, 0.6381], ["O", "2m", 0.0507, 0, 0.2591], ["O", "2m", 0.081, 0, 0.8954], ["O", "2m", 0.1254, 0, 0.5322], ["O", "2m", 0.1263, 0, 0.1537], ["O", "2m", 0.1629, 0, 0.7907], ["O", "2m", 0.1719, 0, 0.4158], ["O", "2m", 0.2098, 0, 0.0505], ["O", "2m", 0.252, 0, 0.687], ["O", "2m", 0.2562, 0, 0.3124], ["O", "2m", 0.2908, 0, 0.9483], ["O", "2m", 0.3197, 0, 0.5735], ["O", "2m", 0.3346, 0, 0.2061], ["O", "2m", 0.3689, 0, 0.8446], ["O", "2m", 0.4012, 0, 0.4795], ["O", "2m", 0.4178, 0, 0.1028], ["O", "2m", 0.4576, 0, 0.7429], ["O", "2m", 0.4657, 0, 0.3618], ["O", "2n", 0.0209, 0.5, 0.8172], ["O", "2n", 0.1077, 0.5, 0.3385], ["O", "2n", 0.1445, 0.5, 0.9729], ["O", "2n", 0.1822, 0.5, 0.6108], ["O", "2n", 0.2517, 0.5, 0.488], ["O", "2n", 0.2699, 0.5, 0.129], ["O", "2n", 0.3122, 0.5, 0.7651], ["O", "2n", 0.3964, 0.5, 0.2854], ["O", "2n", 0.4374, 0.5, 0.9221], ["O", "2n", 0.4725, 0.5, 0.5625]], "relaxed_in": "r²SCAN+U (U = 3 eV on W)", "starting_structure": "a measured one from the Crystallography Open Database"}, "ground_state": {"method": "r²SCAN+U", "program": "dft", "energy_above_hull_meV_per_atom": 8}, "notes_on_the_results": {"notes": ["By their coarse meshes of k-points, the list's energies can be several meV off.", "In r²SCAN the crystal comes out with no moments instead.", "The magnetic order is undecided, since the lowest states are too close to rank with confidence. One of them has a net moment of 0.7 μB per formula unit, and the values are for another. The pairs that O bridges at over 140° are W–O–W at 3.77 Å (172°).", "No state is clearly lower than this one, of those found from 16 collinear starts. The list's distances and energies, per magnetic atom, are from rougher runs with fewer k-points, on the structure relaxed from parallel spins. With the two compared states relaxed and with the full k-points, the best other state, which has no moments, lies 5.6 meV per magnetic atom higher. The list leaves out further states, from +22 up. One rougher run, whose opposed spins are slight within the atomic spheres, ended 1.2 meV per magnetic atom below parallel spins, and isn't counted among the other states. So parallel spins may lead by less or not at all. The atoms that count as magnetic here are 1/10 of the W.", "The electrons with a U may settle in several states, and this is the lowest that a search found in this cell.", "The ground state's Fermi level lies about 0.6 eV above a gap of about 1.4 eV, with 4 electrons between them for every 78 atoms.", "The crystal comes out as a metal with its U, which suits insulators: a U favours moments, and an order of charges or orbitals that would open a gap can be missed."]}}